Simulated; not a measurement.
{"formula": "Ag3Au6In", "space_group": "P2_1/m", "property": "plasma frequency and Fermi velocity", "method": {"name": "r²SCAN", "program": "The DFT code and BoltzTraP2 26.3.1", "known_error": "In our tests on 28 metals, its plasma frequencies missed the measured ones by 13% in the median and were mostly too high, most of all in the magnets Fe and FeSn, at 1.7 and 2.6 times the measured."}, "notes": ["The sums over the Fermi surface are at 300 K, without spin–orbit coupling. The plasma frequency is Drude's, unscreened. All electrons are taken to have one mean free path λ, which isn't calculated. Correlations that make electrons heavier are left out."], "caution": "Some of these results are doubtful; see the notes after them.", "structure": {"cell": {"a": 9.296, "b": 4.145, "c": 9.274, "beta": 91.12}, "sites": [["Ag", "2e", 0.0517, 0.25, 0.3993], ["Ag", "2e", 0.2488, 0.25, 0.0075], ["Ag", "2e", 0.8455, 0.25, 0.7982], ["Au", "2e", 0.138, 0.25, 0.7052], ["Au", "2e", 0.3553, 0.25, 0.3083], ["Au", "2e", 0.5506, 0.25, 0.9015], ["Au", "2e", 0.6598, 0.25, 0.1908], ["Au", "2e", 0.7541, 0.25, 0.4981], ["Au", "2e", 0.9537, 0.25, 0.0965], ["In", "2e", 0.4358, 0.25, 0.616]], "relaxed_in": "r²SCAN", "starting_structure": "a calculated one from the Alexandria database"}, "values": {"plasma_frequency_eV": 6.92, "rms_fermi_velocity_1e5_m_per_s": 10.8, "resistivity_times_mean_free_path_1e-16_ohm_m2": 11.7, "lowest_plasma_frequency_eV": 6.55, "highest_plasma_frequency_eV": 7.17, "resistivity_times_mean_free_path_along_best_axis_1e-16_ohm_m2": 10.8, "resistivity_times_mean_free_path_along_worst_axis_1e-16_ohm_m2": 13.3}, "ground_state": {"method": "r²SCAN", "program": "dft", "energy_above_hull_meV_per_atom": 23, "magnetic_order": "none"}, "notes_on_the_results": {"notes": ["The plasma frequency is 7.17 eV along b, 7.01 at 21° from c and 6.55 at 21° from the normal to the bc plane, with a root mean square of 6.92. On their own k-mesh, these sums have 0.28 states per eV and atom at the Fermi level.", "The resistivity times λ is 10.8 × 10⁻¹⁶ Ω m² along b, 11.2 at 20° from [10−1] and 13.3 at 20° from [101], with a harmonic mean of 11.7.", "These figures aren't quite converged: between the two densest k-meshes that were used, the lowest, the middle and the highest plasma frequency differ by 0.20, 0.24 and 0.28 eV, and their root mean square by 3%.", "A check of the slopes at some points suggests that the interpolation makes the plasma frequency about 5% too low."]}, "run_times": {"this_property": ["r²SCAN single point with band energies, 36 runs (20 atoms, 126 k-points): from 26 s (bands at 384 k-points) to 2.8 min (bands at 320 k-points) on 16 vCPUs, summing to 52 min.", "BoltzTraP2, band interpolation and Boltzmann transport, 4 runs (20 atoms): from 5 s (7 bands, 65 irreducible k-points) to 22 s (9 bands, 1,150 irreducible k-points) on 4 vCPUs (AMD EPYC), summing to 50 s.", "BoltzTraP2, band interpolation and Boltzmann transport, 2 runs (20 atoms, 9 bands): 33 s (3,168 irreducible k-points) and 3.5 min (8,844 irreducible k-points) on 32 vCPUs.", "Together these used 16 vCPU-hours."]}}